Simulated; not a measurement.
{"material": "amorphous Sr₀.₉Si₀.₁O₀.₉₄N₀.₁ on monolayer WS₂", "family": "amorphous insulators on monolayer channels", "design": {"channel": "WS2", "host": "Sr", "guest": "Si", "share": 0.1, "nitrogen": 0.1}, "what": "one periodic stack of amorphous Sr₀.₉Si₀.₁O₀.₉₄N₀.₁ and monolayer WS₂, with two interfaces", "formula": "Sr49W12H8N6O56S24Si6", "method": "A stack is periodic, with one perfect trigonal prismatic sheet of 12 formula units between the two faces of a film of the insulator. The film was melted and quenched alone by the learned potential PET-MAD, with every mass set to 25 u, and four hydrogens on each face, which extra anions balance (two H₂O in an oxide). Restraints kept it within 21 Å, the anions apart, and each hydrogen on an anion near its face. That potential, with D3's dispersion, laid the sheet on the film and set the stack's height. Then r²SCAN+rVV10 relaxed its atoms for up to about eight steps at Γ, and r²SCAN at one other k-point lined up the sheet and the film's middle by the potentials at their atoms. The insulator's edges are medians over 5 cells of the glass alone, which PET-MAD quenched and r²SCAN relaxed. They are from PBE0 with 1/ε∞ of exact exchange, in one snapshot of PET-MAD's zero-point and 300 K vibrations. The sheet is cut from the 2H crystal, as r²SCAN+rVV10 relaxes that. Its edges are the free sheet's in HSE06, each moved as spin–orbit coupling moves r²SCAN's. The code is our DFT code, but for the crystal, the spin–orbit shifts and the glass's ε∞, which are VASP's.", "check_against_measurements": {"summary": "This method failed its check, against 20 barriers for holes by photoemission on MoS₂ and WS₂ of one or more layers. A change of insulator was 1.31 eV off (root mean square), where 0.5 was allowed and predicting no change gives 1.28. The values were 1.0 eV off, and the worst, one each of TiO₂ and ZnO, 2.5 eV. Three changes of channel on silica were 0.95 eV off, against 0.57. Six conduction edges by internal photoemission were from 0.4 eV too low to 1.4 eV too high. These figures are from before hydrogen was tethered to the anions in the melt. The channel's gap, which the barrier for electrons subtracts, is unchecked, as are the density, the permittivity and the bonds.", "properties": {}}, "caveats": ["The barriers rest on the dipoles of the film's faces, which the potential and the assumed amount of hydrogen set, and the standard errors leave that out. The potential feels no long-range field, and nothing keeps a film unpolarised. So a stack's barriers are for the film's middle, between faces whose own can differ by 2 eV. An insulator that is grown on a sheet may meet it quite differently, and its screening of the sheet's gap isn't included.", "A stack has a gap if r²SCAN gives it over 0.3 eV at its one k-point. The others are averaged in, and the mean is unsound if they are the majority.", "By our own rule, a cell is partly crystallised if its cations' strongest Bragg peak is over half a perfect crystal's. Glassy ones have 0.15 to 0.4 of it, and some lie between.", "The hybrid's gaps of these glasses can miss those of real films by about 2 eV either way. Silica's is 9.9 eV against a measured 8.9 (Afanas'ev and Stesmans, 2000).", "The quick quench leaves defects in some films, such as molecules of water, or silicon with under four anions."], "this_stack": {"electron_barrier_ev": null, "hole_barrier_ev": null, "r2scan_gap_at_one_k_point_ev": 0.005}, "mean_of_all_stacks": {"electron_barrier_ev": null, "hole_barrier_ev": null, "percent_with_a_gap": 12.5}, "partly_crystallised": false, "strongest_bragg_peak_of_the_cations": 0.274, "closest_pair_across_without_hydrogen": {"atoms": "S–O", "angstrom": 2.96}, "hydrogens_on_no_anion": 0, "oxygens_with_two_or_more_hydrogens": 0, "silicons_with_under_four_anions": 0, "quench_ps": 14.4, "structure_from_learned_potential": {"lattice_angstrom": [[10.97, 0.0, 0.0], [-5.485, 9.5, 0.0], [0.0, 0.0, 27.328]], "sites_fractional": [["W", 0.17, 0.6654, 0.055], ["S", 0.8387, 0.3322, 0.9999], ["S", 0.837, 0.3334, 0.113], ["W", 0.3378, 0.0007, 0.0545], ["S", 0.0053, 0.6654, 0.997], ["S", 0.0051, 0.6683, 0.1121], ["W", 0.1719, 0.167, 0.0549], ["S", 0.8387, 0.8347, 0.9972], ["S", 0.8392, 0.8327, 0.1109], ["W", 0.3385, 0.4992, 0.0557], ["S", 0.004, 0.167, 0.9983], ["S", 0.0044, 0.1648, 0.1127], ["W", 0.5054, 0.8342, 0.0547], ["S", 0.1716, 0.4977, 0.9993], ["S", 0.1721, 0.5009, 0.1129], ["W", 0.5037, 0.333, 0.0551], ["S", 0.1725, 0.0014, 0.9971], ["S", 0.1708, 0.9995, 0.1114], ["W", 0.672, 0.6684, 0.0539], ["S", 0.3383, 0.3333, 0.9978], ["S", 0.3381, 0.3328, 0.1128], ["W", 0.8368, 0.9995, 0.055], ["S", 0.5031, 0.6661, 0.9973], ["S", 0.5063, 0.6681, 0.1118], ["W", 0.6704, 0.1651, 0.0556], ["S", 0.3369, 0.8323, 0.9975], ["S", 0.3373, 0.8333, 0.1111], ["W", 0.8398, 0.5016, 0.0551], ["S", 0.5062, 0.1679, 0.9983], ["S", 0.504, 0.1666, 0.1126], ["W", 0.0051, 0.8327, 0.054], ["S", 0.6719, 0.499, 0.9977], ["S", 0.6718, 0.5031, 0.1101], ["W", 0.0056, 0.3328, 0.0564], ["S", 0.6703, 0.0, 0.998], ["S", 0.6705, 0.9994, 0.1125], ["Sr", 0.9635, 0.2865, 0.5453], ["N", 0.1938, 0.6971, 0.628], ["Sr", 0.3408, 0.9695, 0.2127], ["Sr", 0.5711, 0.0749, 0.3848], ["Sr", 0.516, 0.5144, 0.5709], ["Sr", 0.1414, 0.2819, 0.7706], ["Si", 0.6705, 0.7997, 0.3638], ["O", 0.3283, 0.4517, 0.248], ["Sr", 0.6072, 0.2154, 0.5294], ["Sr", 0.6146, 0.4203, 0.7888], ["O", 0.5697, 0.72, 0.5205], ["Sr", 0.4242, 0.3065, 0.6791], ["O", 0.016, 0.2707, 0.2738], ["O", 0.968, 0.0365, 0.7861], ["N", 0.7903, 0.6308, 0.586], ["O", 0.1725, 0.2198, 0.6858], ["Sr", 0.8728, 0.3575, 0.7597], ["N", 0.7774, 0.9277, 0.2185], ["Sr", 0.7121, 0.9207, 0.7549], ["O", 0.3618, 0.2756, 0.7835], ["N", 0.9319, 0.5678, 0.2477], ["Sr", 0.1723, 0.0273, 0.7356], ["O", 0.8389, 0.8354, 0.877], ["O", 0.4403, 0.8044, 0.7334], ["Sr", 0.58, 0.6945, 0.8616], ["Sr", 0.8533, 0.4157, 0.3195], ["O", 0.1942, 0.8637, 0.7953], ["Sr", 0.9286, 0.0983, 0.8705], ["N", 0.4496, 0.0466, 0.8857], ["Sr", 0.3467, 0.675, 0.3732], ["O", 0.6414, 0.592, 0.2443], ["O", 0.7314, 0.873, 0.6614], ["Sr", 0.7231, 0.657, 0.6829], ["O", 0.0007, 0.8098, 0.3516], ["O", 0.6487, 0.667, 0.779], ["O", 0.5971, 0.9442, 0.8364], ["Sr", 0.7892, 0.0889, 0.2869], ["O", 0.9134, 0.3085, 0.6328], ["O", 0.0997, 0.0939, 0.3477], ["O", 0.1288, 0.5408, 0.8999], ["O", 0.5644, 0.2937, 0.3444], ["O", 0.2828, 0.2393, 0.4771], ["Sr", 0.9885, 0.864, 0.6083], ["O", 0.9854, 0.791, 0.7011], ["Sr", 0.8713, 0.4001, 0.8908], ["Sr", 0.505, 0.4846, 0.3173], ["Sr", 0.7515, 0.7305, 0.465], ["Sr", 0.223, 0.1882, 0.56], ["O", 0.6311, 0.8739, 0.4086], ["O", 0.6554, 0.2191, 0.824], ["Sr", 0.2789, 0.4666, 0.475], ["Sr", 0.1872, 0.4482, 0.6445], ["Sr", 0.9241, 0.1154, 0.6668], ["Sr", 0.1001, 0.3238, 0.3598], ["O", 0.9237, 0.6605, 0.4945], ["O", 0.6618, 0.2253, 0.2667], ["O", 0.459, 0.5489, 0.6632], ["Sr", 0.1438, 0.6936, 0.5384], ["Sr", 0.1702, 0.1643, 0.2606], ["N", 0.2616, 0.7284, 0.4547], ["Sr", 0.3377, 0.9786, 0.6135], ["Si", 0.8053, 0.552, 0.5345], ["O", 0.671, 0.659, 0.3813], ["Sr", 0.281, 0.7813, 0.8581], ["O", 0.7336, 0.1309, 0.7244], ["O", 0.8574, 0.553, 0.829], ["O", 0.8162, 0.207, 0.3658], ["O", 0.9639, 0.9429, 0.4278], ["O", 0.4256, 0.0267, 0.3088], ["O", 0.553, 0.9985, 0.5922], ["O", 0.7501, 0.1481, 0.9006], ["O", 0.8307, 0.9149, 0.3425], ["Sr", 0.8796, 0.118, 0.4368], ["O", 0.0397, 0.3641, 0.4542], ["O", 0.5618, 0.7695, 0.3192], ["Sr", 0.9351, 0.7924, 0.7974], ["Sr", 0.9182, 0.5269, 0.6382], ["Sr", 0.4826, 0.3376, 0.4302], ["O", 0.3476, 0.462, 0.3848], ["Sr", 0.1278, 0.4976, 0.2353], ["O", 0.3857, 0.0686, 0.6946], ["Si", 0.615, 0.0893, 0.8643], ["Sr", 0.3555, 0.2302, 0.8711], ["O", 0.5758, 0.4659, 0.8788], ["Sr", 0.4848, 0.0302, 0.764], ["Sr", 0.397, 0.5807, 0.7506], ["O", 0.3114, 0.557, 0.8359], ["O", 0.1828, 0.3094, 0.8837], ["Sr", 0.6818, 0.4192, 0.2123], ["Si", 0.5152, 0.1934, 0.2947], ["Sr", 0.4789, 0.7866, 0.6478], ["Sr", 0.1696, 0.7884, 0.3029], ["O", 0.4621, 0.2521, 0.5965], ["Sr", 0.5131, 0.7224, 0.2322], ["O", 0.2341, 0.4153, 0.5609], ["O", 0.1042, 0.555, 0.3453], ["Si", 0.9848, 0.9415, 0.3689], ["Sr", 0.8787, 0.7782, 0.2638], ["Si", 0.1658, 0.443, 0.8652], ["O", 0.0168, 0.3529, 0.8323], ["O", 0.6551, 0.4702, 0.5017], ["O", 0.8543, 0.4367, 0.5486], ["Sr", 0.7269, 0.9302, 0.5698], ["O", 0.1284, 0.9327, 0.2422], ["O", 0.4769, 0.114, 0.4547], ["Sr", 0.1802, 0.7257, 0.7198], ["O", 0.7109, 0.4196, 0.7066], ["O", 0.1794, 0.9358, 0.548], ["O", 0.4317, 0.2409, 0.257], ["O", 0.1252, 0.4805, 0.7305], ["O", 0.9725, 0.0686, 0.5822], ["Sr", 0.5035, 0.8815, 0.4874], ["Sr", 0.018, 0.5628, 0.4288], ["Sr", 0.6586, 0.2014, 0.654], ["Sr", 0.2123, 0.9876, 0.4621], ["O", 0.3083, 0.7482, 0.2392], ["O", 0.7451, 0.0934, 0.505], ["H", 0.9764, 0.6301, 0.2173], ["H", 0.8275, 0.0192, 0.1988], ["H", 0.3999, 0.444, 0.2298], ["H", 0.7687, 0.8586, 0.1918], ["H", 0.6021, 0.4678, 0.9126], ["H", 0.8578, 0.8135, 0.9093], ["H", 0.4402, 0.0229, 0.922], ["H", 0.7946, 0.5657, 0.8508]]}, "structure_after_r2scan": {"lattice_angstrom": [[10.97, 0.0, 0.0], [-5.485, 9.5, 0.0], [0.0, 0.0, 27.328]], "sites_fractional": [["W", 0.2564, 0.6983, 0.0544], ["S", 0.9252, 0.3638, 0.9985], ["S", 0.9246, 0.3659, 0.1113], ["W", 0.4257, 0.0336, 0.0538], ["S", 0.0949, 0.7014, 0.9958], ["S", 0.0938, 0.6996, 0.1131], ["W", 0.262, 0.2012, 0.0549], ["S", 0.9265, 0.8665, 0.9977], ["S", 0.9251, 0.8641, 0.112], ["W", 0.425, 0.5298, 0.0546], ["S", 0.0916, 0.1974, 0.9981], ["S", 0.0927, 0.1985, 0.1125], ["W", 0.5954, 0.8696, 0.0542], ["S", 0.2596, 0.5316, 0.9974], ["S", 0.2597, 0.5332, 0.1122], ["W", 0.5873, 0.3622, 0.0543], ["S", 0.2572, 0.0322, 0.9972], ["S", 0.2583, 0.0321, 0.1113], ["W", 0.7584, 0.6995, 0.054], ["S", 0.4242, 0.3648, 0.9964], ["S", 0.4256, 0.3661, 0.1132], ["W", 0.9234, 0.0312, 0.0553], ["S", 0.5909, 0.699, 0.9969], ["S", 0.5917, 0.6995, 0.1113], ["W", 0.7555, 0.1935, 0.0544], ["S", 0.4249, 0.8642, 0.9971], ["S", 0.4253, 0.8654, 0.1115], ["W", 0.9323, 0.5384, 0.0541], ["S", 0.5927, 0.1994, 0.9968], ["S", 0.5911, 0.1979, 0.1121], ["W", 0.0925, 0.8627, 0.0547], ["S", 0.7584, 0.5306, 0.9972], ["S", 0.7602, 0.5324, 0.11], ["W", 0.0939, 0.3662, 0.0548], ["S", 0.7608, 0.0319, 0.9967], ["S", 0.7588, 0.0328, 0.1122], ["Sr", 0.9428, 0.275, 0.5452], ["N", 0.1678, 0.6874, 0.6277], ["Sr", 0.3156, 0.9593, 0.2151], ["Sr", 0.5409, 0.0647, 0.3837], ["Sr", 0.4984, 0.5068, 0.5705], ["Sr", 0.1213, 0.2781, 0.7716], ["Si", 0.634, 0.7858, 0.3639], ["O", 0.294, 0.437, 0.246], ["Sr", 0.5885, 0.2086, 0.5297], ["Sr", 0.5941, 0.4144, 0.7888], ["O", 0.5527, 0.7157, 0.5218], ["Sr", 0.4059, 0.3008, 0.6798], ["O", 0.9786, 0.2668, 0.2721], ["O", 0.9462, 0.031, 0.7861], ["N", 0.7687, 0.6173, 0.5879], ["O", 0.1535, 0.2161, 0.6874], ["Sr", 0.8517, 0.3505, 0.7609], ["N", 0.746, 0.9129, 0.2178], ["Sr", 0.69, 0.9129, 0.7547], ["O", 0.3407, 0.271, 0.7836], ["N", 0.8993, 0.5536, 0.2433], ["Sr", 0.1519, 0.0229, 0.7361], ["O", 0.8183, 0.8316, 0.8784], ["O", 0.4197, 0.7988, 0.7317], ["Sr", 0.5606, 0.691, 0.8615], ["Sr", 0.8294, 0.3994, 0.3147], ["O", 0.175, 0.8564, 0.7956], ["Sr", 0.907, 0.0923, 0.8702], ["N", 0.4279, 0.0452, 0.8884], ["Sr", 0.3136, 0.6633, 0.3767], ["O", 0.6065, 0.5777, 0.2433], ["O", 0.71, 0.8652, 0.662], ["Sr", 0.7033, 0.6497, 0.6832], ["O", 0.9677, 0.8017, 0.3472], ["O", 0.6272, 0.6607, 0.7792], ["O", 0.5681, 0.9362, 0.8376], ["Sr", 0.7567, 0.0747, 0.2867], ["O", 0.8883, 0.2957, 0.6325], ["O", 0.0603, 0.0844, 0.3448], ["O", 0.1083, 0.5309, 0.904], ["O", 0.5339, 0.2816, 0.3438], ["O", 0.2617, 0.2286, 0.4785], ["Sr", 0.9667, 0.853, 0.608], ["O", 0.9651, 0.7852, 0.7023], ["Sr", 0.8485, 0.3931, 0.8913], ["Sr", 0.4715, 0.4719, 0.3179], ["Sr", 0.7268, 0.7192, 0.4645], ["Sr", 0.2042, 0.1807, 0.5614], ["O", 0.5932, 0.8607, 0.4084], ["O", 0.6325, 0.2128, 0.8248], ["Sr", 0.2505, 0.4488, 0.4747], ["Sr", 0.1659, 0.4362, 0.6453], ["Sr", 0.9043, 0.1072, 0.6677], ["Sr", 0.0685, 0.3156, 0.3585], ["O", 0.9054, 0.6617, 0.4955], ["O", 0.6257, 0.2087, 0.2649], ["O", 0.4371, 0.541, 0.6644], ["Sr", 0.1259, 0.684, 0.54], ["Sr", 0.1378, 0.1533, 0.2595], ["N", 0.2288, 0.708, 0.4594], ["Sr", 0.3193, 0.9758, 0.6138], ["Si", 0.7888, 0.5472, 0.5348], ["O", 0.6367, 0.6466, 0.3818], ["Sr", 0.262, 0.7764, 0.8595], ["O", 0.7134, 0.1242, 0.7258], ["O", 0.8358, 0.5472, 0.8296], ["O", 0.7859, 0.1966, 0.3651], ["O", 0.9361, 0.9317, 0.426], ["O", 0.3903, 0.0142, 0.3084], ["O", 0.5297, 0.9872, 0.5922], ["O", 0.7269, 0.1412, 0.9016], ["O", 0.7933, 0.9023, 0.3427], ["Sr", 0.8467, 0.1033, 0.4352], ["O", 0.0124, 0.345, 0.4536], ["O", 0.5231, 0.752, 0.3196], ["Sr", 0.9146, 0.7857, 0.7977], ["Sr", 0.8932, 0.5136, 0.6389], ["Sr", 0.4596, 0.325, 0.4309], ["O", 0.314, 0.4503, 0.3848], ["Sr", 0.095, 0.4831, 0.227], ["O", 0.3622, 0.0599, 0.6953], ["Si", 0.5908, 0.0835, 0.8655], ["Sr", 0.3384, 0.2272, 0.8706], ["O", 0.5609, 0.4644, 0.8788], ["Sr", 0.4635, 0.0229, 0.7646], ["Sr", 0.3751, 0.5754, 0.7511], ["O", 0.2893, 0.5514, 0.8375], ["O", 0.1631, 0.3026, 0.8852], ["Sr", 0.6421, 0.4049, 0.2107], ["Si", 0.4824, 0.1815, 0.2942], ["Sr", 0.4599, 0.7769, 0.6469], ["Sr", 0.1339, 0.7685, 0.3015], ["O", 0.443, 0.2426, 0.5974], ["Sr", 0.4803, 0.7082, 0.2324], ["O", 0.2135, 0.4074, 0.5616], ["O", 0.0711, 0.5473, 0.3487], ["Si", 0.9509, 0.9308, 0.3667], ["Sr", 0.8466, 0.764, 0.2627], ["Si", 0.1454, 0.4365, 0.8674], ["O", 0.997, 0.3484, 0.834], ["O", 0.6383, 0.4624, 0.5016], ["O", 0.8457, 0.4358, 0.546], ["Sr", 0.7091, 0.9249, 0.57], ["O", 0.0981, 0.9214, 0.2397], ["O", 0.4515, 0.1008, 0.4557], ["Sr", 0.1601, 0.7228, 0.7198], ["O", 0.6878, 0.4091, 0.7071], ["O", 0.159, 0.9259, 0.5491], ["O", 0.3989, 0.2303, 0.2567], ["O", 0.1045, 0.4767, 0.7302], ["O", 0.9551, 0.0613, 0.584], ["Sr", 0.4798, 0.8744, 0.4897], ["Sr", 0.9789, 0.5373, 0.4323], ["Sr", 0.6359, 0.1891, 0.6552], ["Sr", 0.1799, 0.976, 0.4631], ["O", 0.2733, 0.7327, 0.2359], ["O", 0.7218, 0.0847, 0.5059], ["H", 0.9477, 0.6235, 0.2148], ["H", 0.8042, 0.008, 0.2008], ["H", 0.3679, 0.4287, 0.2296], ["H", 0.7411, 0.8474, 0.1902], ["H", 0.5832, 0.4662, 0.913], ["H", 0.8411, 0.8061, 0.9094], ["H", 0.4196, 0.0246, 0.9249], ["H", 0.7716, 0.5573, 0.8517]]}, "definitions": "The barrier for holes is the channel's valence edge less the insulator's, and that for electrons is the insulator's conduction edge less the channel's. By our own rule, the glass's valence edge passes over one filled level for every 20 anions, which in oxides usually puts it 0.2 to 0.7 eV under the highest, and with nitrogen can put it further. Its conduction edge passes over up to as many empty levels that are spread over fewer than ten atoms.", "notes_on_the_results": {"why_null": "Most of this design's stacks have no gap, so charge can cross their interfaces and pin the line-up. The mean barriers are left null, as are those of each stack with no gap."}, "run_times": ["r²SCAN and HSE06 on the channel in our DFT code, 2 runs (3 to 12 atoms): 22 to 28 s each on 16 vCPUs (AMD EPYC, Intel Xeon).", "melt, quench and vibrations of the glass with PET-MAD, 6 runs (102 atoms): 2,215 to 2,663 s each on 4 vCPUs (AMD EPYC).", "r²SCAN relaxation of the glass in our DFT code, 5 runs (102 atoms): 178 to 888 s each on 16 vCPUs (AMD EPYC, Intel Xeon).", "levels of the glass in our DFT code, once with HSE06 and twice with dielectric-dependent PBE0, 5 runs (102 atoms): 378 to 586 s each on 16 vCPUs (AMD EPYC, Intel Xeon).", "r²SCAN relaxation of the glass in our DFT code, with no result: 641 s on 16 vCPUs (AMD EPYC).", "melt and quench of the film with PET-MAD, 16 runs (125 atoms): 1,751 to 2,594 s each on 4 vCPUs (AMD EPYC).", "relaxation of the sheet on the film with PET-MAD and D3, 16 runs (161 atoms): 197 to 983 s each on 4 vCPUs (AMD EPYC, Intel Xeon).", "r²SCAN+rVV10 relaxation of the stack in our DFT code, 16 runs (161 atoms): 87 to 239 s each on 16 vCPUs (AMD EPYC, Intel Xeon)."]}